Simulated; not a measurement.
{"material": "amorphous As₂₈Sb₁₀Te₃₈Se₂₄", "nominal_atomic_percent": {"As": 28.0, "Sb": 10.0, "Se": 24.0, "Te": 38.0}, "how_its_cells_were_made": "A learned potential (a NEP) cooled 6 melts of about 100 atoms (starting temperature 1200 K) at 0.7 K/ps, under 0.3 GPa, and another, PET-MAD, annealed them. VASP, in r²SCAN+rVV10 without spin, then relaxed each glass's atoms and volume at 0 K. The melts were cooled under a load, which was chosen to bring six trial glasses near their measured densities. So fast a quench leaves more disorder than a real glass has, and the composition may really crystallise or unmix.", "cell": "Number 5 of 6. One cell's values scatter about the glass's.", "atoms_in_the_cell": {"As": 28, "Sb": 10, "Se": 24, "Te": 38}, "structure": {"method": "A learned potential's quench, last relaxed in r²SCAN+rVV10 by our DFT code.", "cubic_cell_side_angstrom": 14.664, "positions_angstrom": {"As": [[14.35, 3.03, 4.96], [14.06, 6.76, 12.56], [0.19, 1.32, 1.64], [9.67, 3.1, 0.53], [11.16, 1.28, 8.26], [9.51, 10.27, 2.92], [5.23, 5.23, 6.01], [3.72, 7.45, 11.08], [11.97, 1.92, 11.76], [11.87, 7.96, 12.31], [10.93, 13.18, 12.34], [10.59, 11.01, 11.11], [5.46, 7.68, 5.76], [2.14, 2.72, 13.97], [3.31, 9.54, 3.55], [11.97, 0.51, 0.12], [11.77, 9.46, 8.17], [7.41, 4.63, 2.61], [12.86, 9.94, 11.16], [13.6, 5.57, 10.44], [10.44, 7.56, 5.32], [6.95, 12.63, 3.77], [9.72, 13.23, 5.97], [13.22, 1.55, 9.64], [13.41, 4.87, 14.1], [10.8, 13.38, 1.46], [11.34, 11.85, 8.93], [5.42, 5.63, 8.44]], "Sb": [[2.96, 1.89, 8.68], [9.83, 3.57, 11.21], [4.01, 12.72, 6.09], [8.2, 7.77, 12.33], [9.42, 1.85, 4.36], [14.14, 9.04, 3.06], [2.49, 12.92, 2.35], [5.29, 10.61, 13.43], [5.58, 5.73, 13.97], [0.97, 9.83, 14.2]], "Se": [[8.16, 0.34, 6.2], [13.51, 11.01, 13.19], [8.75, 8.13, 3.72], [0.02, 11.22, 1.56], [14.21, 14.28, 14.66], [3.69, 7.67, 13.44], [8.4, 1.68, 12.49], [3.88, 10.78, 1.51], [9.9, 9.47, 6.71], [6.84, 5.68, 11.58], [3.81, 1.85, 0.81], [5.93, 11.09, 5.36], [5.07, 2.05, 7.16], [12.51, 1.97, 1.99], [7.2, 3.36, 0.56], [13.94, 3.05, 12.6], [1.8, 7.93, 2.47], [7.34, 7.59, 0.11], [9.53, 12.47, 14.26], [9.13, 12.31, 8.16], [0.56, 0.1, 3.62], [7.02, 2.83, 4.18], [10.02, 4.35, 2.54], [1.96, 11.61, 4.63]], "Te": [[2.63, 5.15, 5.82], [8.79, 0.3, 2.04], [2.39, 5.14, 10.59], [4.48, 5.14, 2.29], [0.36, 7.18, 8.88], [12.21, 7.5, 1.58], [6.49, 3.24, 8.9], [12.06, 14.44, 6.32], [1.39, 14.63, 7.25], [14.08, 7.34, 5.56], [2.69, 11.52, 12.58], [5.36, 7.62, 3.04], [4.97, 14.27, 3.26], [7.51, 7.22, 8.36], [5.57, 13.07, 8.98], [11.15, 6.58, 10.16], [3.37, 14.21, 14.15], [4.19, 0.16, 10.54], [2.24, 2.52, 4.69], [6.66, 9.89, 11.07], [10.74, 9.62, 0.63], [1.32, 4.86, 0.52], [11.65, 3.76, 7.45], [1.56, 9.0, 10.62], [13.95, 5.3, 3.58], [10.34, 5.07, 13.52], [3.04, 8.36, 6.52], [12.63, 11.23, 4.5], [8.84, 5.73, 6.42], [7.15, 10.84, 1.83], [0.98, 12.63, 9.11], [3.76, 10.83, 8.23], [13.88, 10.34, 6.7], [14.44, 3.96, 7.41], [5.98, 13.47, 13.56], [13.83, 13.97, 10.85], [9.01, 14.41, 10.95], [3.98, 3.5, 12.18]]}}, "density": {"method": "The volume that VASP's r²SCAN+rVV10 gave after the learned potential's quench.", "known_error": "It was about 4% under the measured density in 32 chalcogenide glasses and films.", "g_per_cm3": 5.3}, "thermal_conductivity": {"method": "Calculated by the harmonic theory of Allen and Feldman, in r²SCAN+rVV10 without spin, by our plane-wave PAW DFT code. That relaxed the cell's atoms again at its volume, to 0.003 eV/Å, and found its force constants by perturbation theory, at 300 eV and Γ. They were interpolated to 4×4×4 wavevectors. The long-ranged forces of the Born charges are left out in this cell, where the filled and empty levels at that k-point, which may be a defect's, lie within 0.5 eV, and the levels there are smeared by 0.05 eV. A mode's diffusivity sums its couplings to the others by the heat flux, and we gave that sum's delta function a Gaussian's standard deviation of 0.31 meV, which is four spacings of the lower half of the modes. The modes have Bose–Einstein statistics, and the structure is frozen at every temperature. Anharmonicity, the long free paths of sound waves, any electrons' heat and a film's interfaces are left out.", "known_error": "It usually reads low, and it failed its check on changes. For about 35 chalcogenide glasses and films at room temperature, it gave a median of about 0.75 of the measured value, and 0.6 to 1.15 for eight in ten. Most bulk selenides read about 0.7, as did Ge₂Sb₂Te₅, the best-measured film, while one laboratory's films and two Te-rich glasses mostly read high. It followed the changes among bulk Ge–Ga–Se glasses, but among like tellurides it did worse than assuming none. Other temperatures are unchecked, and many such glasses soften or crystallise below 600 K.", "at_300_k_w_per_m_k": 0.137, "along_x_y_and_z_at_300_k_w_per_m_k": [0.125, 0.149, 0.138], "by_temperature_w_per_m_k": {"100 K": 0.129, "150 K": 0.134, "200 K": 0.136, "250 K": 0.137, "300 K": 0.137, "400 K": 0.138, "500 K": 0.138, "600 K": 0.138}}, "run_times": ["r²SCAN+rVV10 relaxation, perturbation theory and Allen–Feldman sums in our DFT code (100 atoms): 1,011 s on 16 vCPUs (AMD EPYC)."]}